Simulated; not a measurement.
{"formula": "C6H10S2", "space_group": "P2_1/c", "property": "spin–orbit splittings at the band edges", "method": {"name": "r²SCAN with spin–orbit coupling", "program": "dft", "known_error": "In our tests on 11 semiconductors with no atom heavier than tellurium, r²SCAN's split-off energies were typically 5% under the measured ones (in Carrier and Wei, arXiv:cond-mat/0403409), while its gaps are usually too narrow, and its spin splittings have had only one test against measurement (Sakano et al., arXiv:1205.3005)."}, "notes": ["The bands, and so the gap, were made self-consistent with spin–orbit coupling, with no atom moved.", "The crystal has an inversion, which with time reversal keeps every level twofold, so no band's spins are split.", "Coordinates of k are in the reciprocal axes of the conventional cell.", "The remaining notes are on the crystal's structure and ground state.", "In a crystal of molecules, the gap in r²SCAN+rVV10 was typically 35 to 45% narrower than by G₀W₀ in our tests."], "values": {"r²SCAN_gap_without_the_coupling_eV": 3.64, "r²SCAN_gap_with_the_coupling_eV": 3.64, "valence_top_at": "zone-boundary point k = (0.5, 0, 0)", "conduction_bottom_at": "near k = (0.5, 0, −0.42)", "valence_spin_splitting_meV": 0, "valence_spin_splitting_coefficient_α_eV_Å": 0, "conduction_spin_splitting_meV": 0, "conduction_spin_splitting_coefficient_α_eV_Å": 0}, "structure": {"cell": {"a": 5.243, "b": 13.642, "c": 11.258, "beta": 111.14}, "sites": [["C", "4e", 0.0192, 0.1402, 0.0709], ["C", "4e", 0.1556, 0.6599, 0.5632], ["C", "4e", 0.157, 0.0675, 0.6992], ["C", "4e", 0.2497, 0.0886, 0.1042], ["C", "4e", 0.2904, 0.0626, 0.6187], ["C", "4e", 0.4241, 0.1485, 0.5858], ["H", "4e", 0.0461, 0.6729, 0.3565], ["H", "4e", 0.0578, 0.0039, 0.7211], ["H", "4e", 0.1011, 0.614, 0.6296], ["H", "4e", 0.1463, 0.1362, 0.7461], ["H", "4e", 0.3162, 0.0556, 0.0324], ["H", "4e", 0.2979, -0.006, 0.5708], ["H", "4e", 0.3734, 0.6503, 0.5806], ["H", "4e", 0.3769, 0.077, 0.203], ["H", "4e", 0.3685, 0.6322, 0.9105], ["H", "4e", 0.4306, 0.2117, 0.6459], ["S", "4e", 0.1422, 0.7103, 0.1068], ["S", "4e", 0.2551, 0.1854, 0.4174]], "relaxed_in": "r²SCAN+rVV10", "starting_structure": "a measured one from the Crystallography Open Database"}, "ground_state": {"method": "r²SCAN+rVV10", "program": "dft", "energy_above_hull_meV_per_atom": 161, "magnetic_order": "none"}, "notes_on_the_results": {"notes": ["Without the coupling, neither edge is a threefold level that lies clear of the other bands, so no split-off energy is given.", "The remaining notes are on the crystal's structure and ground state.", "Its volume ends 7% smaller than in the measured structure from which it began. The calculation leaves out thermal and zero-point expansion."]}, "run_times": {"this_property": ["r²SCAN single point, 2 runs (72 atoms): 5 s (20 k-points) and 25 s (56 k-points) on 16 vCPUs.", "r²SCAN single point with band energies, 3 runs (72 atoms, 20 k-points): from 13 s (bands at 47 k-points) to 23 s (bands at 10 k-points) on 16 vCPUs, summing to 57 s.", "r²SCAN+SOC single point with band energies (72 atoms, 20 k-points, with a search for the band edges over many further k-points): 1.9 min on 16 vCPUs (Intel Xeon).", "Together these used 54 vCPU-minutes."]}}